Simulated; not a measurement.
{"formula": "Cs2I4O11", "space_group": "P2_1/c", "property": "point defect", "of": {"defect": "interstitial Li"}, "method": {"name": "HSE06 supercell at one k-point, with the atoms held where r²SCAN left them after a search in PBEsol, and corrected for its size", "program": "VASP 6.6.1, with our DFT code for the band gap and the permittivities, and pydefect 0.10.1 for the correction"}, "notes": ["Charges from +1 to −1 were calculated, in a supercell of 136 atoms whose images lie 14.8 Å apart. There, at one mean-value k-point, away from Γ, VASP relaxed seven defect structures with PBEsol, and then, with r²SCAN, the best at each charge that the defect held. A relaxation stops, often at its first step in the second functional, once it is predicted to gain under 4 meV more in the first or 8 meV in the second, and that gain is counted. One that runs out of steps may have up to 50 meV left. The size correction (after Kumagai and Oba) uses a static permittivity of 9 to 34 by axis.", "A charge more negative than 0 would be unusual for this defect, and isn't counted.", "Only its likeliest places were calculated, so a lower one may have been missed. Only the nearest neighbours are listed, so longer bonds may be left out.", "The remaining notes are on the crystal's structure and ground state.", "The gap in r²SCAN is typically 20 to 30% too narrow, by our tests."], "caution": "Some of these results are doubtful; see the notes after them.", "structure": {"cell": {"a": 12.818, "b": 7.474, "c": 16.241, "beta": 121.85}, "sites": [["Cs", "4e", 0.1247, 0.2459, 0.0606], ["Cs", "4e", 0.37, 0.2474, 0.4288], ["I", "4e", 0.009, 0.5166, 0.2343], ["I", "4e", 0.2324, 0.7207, 0.731], ["I", "4e", 0.27, 0.7232, 0.4953], ["I", "4e", 0.4929, 0.037, 0.738], ["O", "4e", 0.0613, 0.7455, 0.7202], ["O", "4e", 0.0776, 0.5317, 0.8936], ["O", "4e", 0.1074, 0.1147, 0.2501], ["O", "4e", 0.1583, 0.6781, 0.6033], ["O", "4e", 0.1635, 0.548, 0.4208], ["O", "4e", 0.2371, 0.5387, 0.2347], ["O", "4e", 0.3286, 0.7066, 0.9201], ["O", "4e", 0.3867, 0.1142, 0.2433], ["O", "4e", 0.3975, 0.0349, 0.6078], ["O", "4e", 0.3979, 0.5791, 0.5774], ["O", "4e", 0.4109, 0.7452, 0.7521]], "relaxed_in": "r²SCAN", "starting_structure": "a measured one from the Crystallography Open Database"}, "values": {"host_band_gap_eV": 4.33, "stable_charges": [1], "further_charges_may_be_stable": true, "transition_levels": []}, "ground_state": {"method": "r²SCAN", "program": "our DFT code", "energy_above_hull_meV_per_atom": 0, "magnetic_order": "none"}, "notes_on_the_results": {"notes": ["VASP then ran HSE06 on three of the defect's structures and on the perfect cell, with the atoms held. Those are the states that were stable in r²SCAN or might become so, and the hybrid hasn't tested any other charge. The valence-band top is the perfect cell's highest level, moved by r²SCAN's step from its k-point to the true top, and the gap of 4.3 eV is HSE06's by our DFT code. These values leave out spin–orbit coupling, which narrows the ground state's gap by 0.07 eV.", "The study in r²SCAN has these doubts. At a charge of −1, but for the move of the conduction-band bottom to HSE06's, electrons are bound hardly more deeply than in the perfect crystal, if at all, and may lie on the host. So that charge isn't counted. Whether a charge more negative than +1 is stable isn't known, since that turns on an energy that this method can't give. The hybrid ran only on its structures, so a level beside a charge of −1 isn't settled here either.", "As the Fermi level rises through the gap, the defect's charge seems to go from +1 to −1. (+1/−1) isn't settled, and came out 2.30 eV above the valence-band top and 2.03 eV below the conduction-band bottom. It takes more than one electron at once (negative U), and there the charge 0 lies 0.69 eV higher.", "Counting from the valence-band top, the study from r²SCAN's energies, in the same gap, has (+1/−1) at 2.35 eV. Not all of that study's levels are settled.", "At a charge of +1, it has 3 O at 1.96 Å. At a charge of −1, it has 3 O at 1.89 to 2.07 Å, and one O atom has moved 1.7 Å off its site.", "At a charge of −1 the defect has more electrons than its kind usually holds. The extra electrons may be trapped on the host's atoms beside it, and no run shows whether they would be lower if trapped far away.", "HSE06 often makes so wide a gap too narrow, by a few tenths of an eV or, in the widest, by over 2 eV, so levels may lie further from one edge or both than is given, and one just inside the true gap may be missed."], "on_the_method": {"known_error": "This sort of defect wasn't checked systematically, but donors' levels deeper than 0.1 eV were 0.3 eV from measured ones on average, and anion vacancies' 0.5 eV."}}, "run_times": {"this_property": ["Our DFT code, r²SCAN single point (68 atoms, 12 k-points): 31 s on 16 vCPUs (Intel Xeon).", "Our DFT code, HSE06 single point with band energies (68 atoms, 4 k-points, bands at 2 k-points): 6.9 min on 32 vCPUs (Intel Xeon).", "Our DFT code, r²SCAN single point with band energies (68 atoms, 16 k-points, bands at 4 k-points): 35 s on 16 vCPUs (Intel Xeon).", "Our DFT code, r²SCAN DFPT Γ-point phonons, permittivity and Born charges with their ground state (68 atoms, 12 k-points, further k-points of its own for the field's response): 17 min on 16 vCPUs (Intel Xeon).", "pydefect, finite-size charge corrections, 9 runs: 2 to 3 s each on 4 vCPUs, summing to 19 s.", "Its runs, timed or not, include those on the perfect crystal, and the semilocal search for the defect's structures."]}}